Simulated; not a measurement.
{"formula": "Sr2InBiP", "space_group": "P2_1/m", "property": "orbital make-up of the electronic states", "method": {"name": "r²SCAN+rVV10, with Löwdin's projections of the states", "program": "our DFT code", "known_error": "In our tests on 61 crystals, our DFT code and VASP agreed within 0.05 eV on a centre and 1 point on a share nine times in ten, but another choice of orbitals often changes a share by 10 to 60% of itself, and typically moves a centre by 0.1 eV, or by 0.3 for an early metal's d and 0.7 for a metal's p."}, "notes": ["Our DFT code projects the states on free atoms' orbitals, made orthogonal by Löwdin's method, and our own script averages over energy, so counts and shares are approximate.", "A shell's centre is the mean energy of the middle 80% of its filled states, over all its element's atoms, and its marks are the means around their 10% and 90% points. Its count includes its share of the bonds, so a formally empty shell has one too.", "Energies are from the Fermi level, and states are counted down to −17 eV. A shell may have gaps between its marks, so its centre is a mean and needn't be a level. Weight in a distant band can pull a mark far out, and the centre too.", "Densities of states are of both spins, and are converged to about 5%, except beside narrow peaks and in dips. Those at the Fermi level are averaged over about 0.1 eV, so beside a steep edge they take in its tail.", "The rest of the states lies in shells that aren't named, such as most elements' outer s, or in no orbital, as between the atoms. Most metals' empty p shells aren't projected on, so their neighbours' counts and shares take in part of that weight.", "The empty d shell of Sr is projected on for the shares, and not for the counts.", "The d shell of Sr is wide enough to take in part of the neighbours' states, so its weight at the Fermi level can be too high.", "These states are calculated without spin–orbit coupling, which would split Bi 6p and In 5p."], "structure": {"cell": {"a": 7.984, "b": 4.477, "c": 9.778, "beta": 107.17}, "sites": [["Sr", "2e", 0.1958, 0.25, 0.4654], ["Sr", "2e", 0.207, 0.25, 0.8904], ["In", "2e", 0.4967, 0.25, 0.3001], ["Bi", "2e", 0.7413, 0.25, 0.8237], ["P", "2e", 0.8165, 0.25, 0.3198]], "relaxed_in": "r²SCAN+rVV10", "starting_structure": "a calculated one from the Alexandria database"}, "values": {"filled_shells": {"In 5s": {"electrons_per_atom": 1.3, "centre_eV": -5.69, "lower_mark_eV": -10.3, "upper_mark_eV": -2.3}, "In 5p": {"electrons_per_atom": 2.1, "centre_eV": null, "lower_mark_eV": null, "upper_mark_eV": -0.3}, "Bi 6s": {"electrons_per_atom": 1.7, "centre_eV": -10.81, "lower_mark_eV": -11.2, "upper_mark_eV": -8.1}, "Bi 6p": {"electrons_per_atom": 4.1, "centre_eV": -2.05, "lower_mark_eV": -4.4, "upper_mark_eV": -0.9}, "P 3p": {"electrons_per_atom": 4.6, "centre_eV": -2.23, "lower_mark_eV": -3.9, "upper_mark_eV": -1.3}}, "states_at_the_fermi_level_per_eV_per_atom": 0.41, "mean_states_per_eV_per_atom_in_ranges_from_the_fermi_level": {"−1.5 to 0 eV": 0.4, "−0.3 to 0 eV": 0.51, "0 to 0.3 eV": 0.26, "0 to 1.5 eV": 0.27}, "shares_at_the_fermi_level_percent": {"Sr 4d": 27, "In 5p": 25, "Bi 6p": 23, "P 3p": 12, "In 5s": 7, "Bi 6s": 1, "the rest": 6}, "states_at_the_fermi_level_per_eV_per_atom_of_its_element": {"Sr 4d": 0.28, "In 5s": 0.14, "In 5p": 0.51, "Bi 6s": 0.016, "Bi 6p": 0.47, "P 3p": 0.24}}, "ground_state": {"method": "r²SCAN+rVV10", "program": "our DFT code", "energy_above_hull_meV_per_atom": 110, "magnetic_order": "none"}, "notes_on_the_results": {"notes": ["Part of In 5p lies far down, among the s bands, which pull its lower mark down to −10.3 eV, and can pull its centre too, which comes out at −3.14 eV, so neither is given as a value.", "Within 1.5 eV of the Fermi level the density of states, per eV and atom and averaged over about 0.1 eV, is highest (1.31) at −1.45 eV. It stays above half of that from −2.58 to −1.27 eV, which reaches beyond those 1.5 eV. Within 1.5 eV of the Fermi level it is lowest (0.075) at −0.65 eV."]}, "run_times": {"this_property": ["Our DFT code, r²SCAN+rVV10 single point with density of states, 2 runs (10 atoms, 160 k-points, 945-point k-mesh for the density of states): 50 to 52 s each on 16 vCPUs (AMD EPYC).", "Of these, the runs added for the analysis of the shells (methods run: r²SCAN+rVV10) used 13 vCPU-minutes.", "Of these, the runs added for the analysis of the Fermi level (methods run: r²SCAN+rVV10) used 14 vCPU-minutes.", "A calculation may also rest on runs that weren't added for it."]}}